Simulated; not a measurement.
{"formula": "Ni3(PO4)2", "space_group": "P2_1/c", "property": "relaxed structure and formation energy", "method": {"name": "r²SCAN+U (U = 2.4 eV on Ni)", "program": "dft", "known_error": "On oxides and halides with a U in our tests, it missed measured formation enthalpies by 0.03 eV per atom and volumes by 1% on average. Its competing phases and elements may have used any of our builds. Put on one zero, their energies agreed within 0.13 meV per atom in nine of ten, but about one magnetic run in fifty ended in another state."}, "notes": ["A learned potential took the relaxation's first steps, and DFT finished it. No distortion of lower symmetry was looked for, except any that an order of spins or orbitals brings, so the crystal may be unstable against one.", "The hull is built from a list of measured and predicted phases of these elements, in the same method. Most of those were relaxed by a learned potential and then loosely by DFT, which in a few left the potential's cell as it was.", "The energies of the metals with a U, and of O₂, F₂ and Cl₂, each have a shift that is fitted to measured formation enthalpies.", "A label such as Ni1 counts that element's sites, in the structure's order.", "A crystal with this formula and space group has been made, but this one began from another, predicted structure, and needn't have the same arrangement of atoms.", "The formation energy is relative to Ni's fitted energy, black P (measured enthalpies usually start from red P or else from white P, which lies higher) and O₂'s fitted energy.", "In our tests on oxides of divalent Mn or Ni, the gap in r²SCAN with a U was mostly too narrow, by up to 1.8 eV.", "r²SCAN+U can choose the wrong magnetic order, or give one to a crystal that really has none."], "values": {"formation_energy_eV_per_atom": -1.954, "energy_above_hull_meV_per_atom": 42, "band_gap_eV": 3.46, "gap_is_direct": false, "least_direct_gap_eV": 3.48, "density_g_per_cm3": 4.29, "volume_Å3_per_atom": 10.89, "magnetic_order": "antiferromagnetic", "kind_of_order_is_decided_in_this_method": true, "net_moment_μB_per_formula_unit": 0.0, "dimensions_of_bonding": 3, "is_polar": false, "nearest_neighbours_Å": {"P–O": 1.51, "Ni–O": 1.93}, "neighbours": {"Ni1, Ni2 and Ni3": "5 O at 1.93 to 2.19 Å", "P1 and P2": "4 O at 1.51 to 1.55 Å", "O1, O2, O4, O5, O7 and O8": "1 P at 1.53 to 1.55 Å and 2 Ni at 1.93 to 2.19 Å", "O3": "1 P at 1.51 Å and 1 Ni at 1.97 Å (P–O–Ni 133°)", "O6": "1 P at 1.54 Å and 2 Ni at 1.93 and 2.17 Å"}, "shortest_distances_of_other_pairs_Å": {"Ni–Ni": 3.09}, "lowest_mixture_of_other_formulas": [{"formula": "Ni2P2O7", "space_group": "P2_1/c", "share_of_atoms": 0.846, "formation_energy_eV_per_atom": -2.1, "structure_is_from": "the Materials Project"}, {"formula": "NiO", "space_group": "Fm-3m", "share_of_atoms": 0.154, "formation_energy_eV_per_atom": -1.234, "structure_is_from": "the Materials Project"}], "energy_above_that_mixture_meV_per_atom": 12}, "structure": {"cell": {"a": 8.635, "b": 10.942, "c": 6.09, "beta": 100.32}, "sites": [["Ni", "4e", 0.079, 0.1149, 0.1172], ["Ni", "4e", 0.2754, 0.0905, 0.6601], ["Ni", "4e", 0.3594, 0.6934, 0.6197], ["P", "4e", 0.0912, 0.6335, 0.8905], ["P", "4e", 0.3978, 0.087, 0.1909], ["O", "4e", 0.0639, 0.2025, 0.5965], ["O", "4e", 0.0704, 0.5639, 0.6653], ["O", "4e", 0.1399, 0.5552, 0.0959], ["O", "4e", 0.2237, 0.7258, 0.8699], ["O", "4e", 0.2722, 0.0792, 0.9758], ["O", "4e", 0.2956, 0.131, 0.3586], ["O", "4e", 0.4757, 0.5388, 0.7504], ["O", "4e", 0.4795, 0.6844, 0.337]], "relaxed_in": "r²SCAN+U (U = 2.4 eV on Ni)", "before_relaxation": {"source": "a calculated one from the Materials Project", "space_group": "P2_1/c", "cell": {"a": 8.701, "b": 11.116, "c": 6.106, "beta": 99.97}, "sites": [["Ni", "4e", 0.0758, 0.1136, 0.1224], ["Ni", "4e", 0.2746, 0.0825, 0.6657], ["Ni", "4e", 0.3637, 0.6943, 0.6169], ["P", "4e", 0.0926, 0.6353, 0.8892], ["P", "4e", 0.3961, 0.0863, 0.1939], ["O", "4e", 0.0605, 0.206, 0.6035], ["O", "4e", 0.073, 0.5649, 0.6648], ["O", "4e", 0.1339, 0.5594, 0.1], ["O", "4e", 0.2304, 0.7218, 0.8706], ["O", "4e", 0.2701, 0.0838, 0.9801], ["O", "4e", 0.295, 0.1255, 0.3664], ["O", "4e", 0.4755, 0.5386, 0.7436], ["O", "4e", 0.4811, 0.683, 0.3308]]}}, "notes_on_the_results": {"notes": ["Through its 5 O, Ni1 shares edges with 1 Ni and 1 P, and corners with 3 Ni (Ni–O–Ni 114 to 124°) and 3 P. Through its 5 O, Ni2 shares corners with 4 Ni (Ni–O–Ni 106 to 124°) and 5 P. Through its 5 O, Ni3 shares edges with 2 Ni, and corners with 1 Ni (Ni–O–Ni 106°) and 5 P. Through its 4 O, P1 shares corners with 7 Ni. Through its 4 O, P2 shares an edge with 1 Ni, and corners with 6 Ni.", "The crystal lies 42 meV per atom above another structure of this formula, a measured one (COD 9005770) in space group P2_1/c too but with its atoms arranged differently. That structure has a formation energy of −1.996 eV per atom and 10.7 Å³ per atom, and is listed with 26 atoms in its primitive cell. On its own mesh of k-points, that structure's gap is 4.0 eV in r²SCAN+U (a full calculation may find another magnetic order, and a gap that differs by about 1 eV).", "Occupations of the d shells' natural orbitals, out of 1 for each spin, with U = 2.4 eV on Ni: Ni1, majority 1.00 × 4, 0.99 and minority 1.00 × 3, 0.14, 0.11; Ni2, majority 1.00 × 4, 0.99 and minority 1.00 × 3, 0.14, 0.09; Ni3, majority 1.00 × 4, 0.99 and minority 1.00 × 2, 0.99, 0.13, 0.09.", "The band gap is indirect, from a point near k = (0.19, 0.31, 0.46) to the zone-boundary point k = (0.5, 0.5, 0). The least direct gap lies at a point near k = (0.25, 0.25, 0.43). Here k is in the reciprocal axes of the conventional cell."]}, "run_times": {"relaxation_and_ground_state": ["The learned potential PET-OMat, first guess at the structure, which DFT may not use (52 atoms): 20 s on 4 vCPUs (AMD EPYC).", "r²SCAN+U single point, 71 runs (spin-polarised): from 12 s (52 atoms, 12 k-points, light settings) to 95 s (52 atoms, 72 k-points) on 16 vCPUs (Intel Xeon), summing to 31 min.", "r²SCAN+U single point (52 atoms, 12 k-points, light settings): 29 s on 4 vCPUs (Intel Xeon).", "r²SCAN+U relaxation (52 atoms, 20 k-points, spin-polarised, 6 steps): 36 s on 16 vCPUs (Intel Xeon).", "r²SCAN+U single point with band energies, 3 runs (52 atoms, 72 k-points, spin-polarised): from 1.9 min (bands at 30 k-points) to 3.3 min (bands at 105 k-points) on 16 vCPUs (Intel Xeon), summing to 8.1 min.", "Together these used 11 vCPU-hours."]}}